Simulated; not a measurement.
{"formula": "MgCoNi2C", "space_group": "P4/mmm", "property": "relaxed structure and formation energy", "method": {"name": "r²SCAN", "program": "dft", "known_error": "On magnetic metals in our tests, it missed measured formation enthalpies by 0.08 eV per atom and volumes by 2% on average. Its competing phases and elements may have used any of our builds. Put on one zero, their energies agreed within 0.13 meV per atom in nine of ten, but about one magnetic run in fifty ended in another state."}, "notes": ["A learned potential took the relaxation's first steps, and DFT finished it. No distortion of lower symmetry was looked for, except any that an order of spins or orbitals brings, so the crystal may be unstable against one.", "The hull is built from a list of measured and predicted phases of these elements, in the same method. Most of those were relaxed by a learned potential and then loosely by DFT, which in a few left the potential's cell as it was.", "In our tests the cohesive energies of 22 transition metals missed by 0.4 eV per atom on average, and a compound carries its elements' errors in proportion.", "The states at the Fermi level are averaged over about 0.1 eV.", "Our list of phases has no other structure of this formula, so none was compared.", "r²SCAN puts the magnetic metals Cr, Fe and Co too low in energy beside many of their compounds, so one that has been made can seem unstable, most of all where that element is among its competing phases. In our tests, the formation energies of CoSb, Co₂P, Zr₂Co, HfCo₂, FeGe, FeSi and Cr₃Si lay about 0.1 to 0.2 eV per atom above measured ones, but those of Pt's alloys with Cr or Fe (CrPt₃, FePt, FePt₃ and Fe₃Pt) lay about as far below.", "r²SCAN can give a metal moments that are too large, or that the real one lacks, and can choose the wrong order."], "structure": {"cell": {"a": 3.786, "c": 3.793}, "sites": [["Mg", "1a", 0, 0, 0], ["Co", "1c", 0.5, 0.5, 0], ["Ni", "2e", 0, 0.5, 0.5], ["C", "1d", 0.5, 0.5, 0.5]], "relaxed_in": "r²SCAN", "before_relaxation": {"source": "a calculated one from the Alexandria database", "space_group": "P4/mmm", "cell": {"a": 3.833, "c": 3.727}, "sites": [["Mg", "1a", 0, 0, 0], ["Co", "1c", 0.5, 0.5, 0], ["Ni", "2e", 0, 0.5, 0.5], ["C", "1d", 0.5, 0.5, 0.5]]}}, "values": {"formation_energy_eV_per_atom": -0.073, "energy_above_hull_meV_per_atom": 39, "cohesive_energy_eV_per_atom": 4.74, "band_gap_eV": 0.0, "states_at_fermi_level_per_eV_per_atom": 0.46, "unenhanced_sommerfeld_coefficient_mJ_per_K2_per_mol_of_atoms": 1.09, "density_g_per_cm3": 6.49, "volume_Å3_per_atom": 10.87, "magnetic_order": "ferromagnetic", "kind_of_order_is_decided_in_this_method": true, "net_moment_μB_per_formula_unit": 1.13, "dimensions_of_bonding": 3, "is_polar": false, "nearest_neighbours_Å": {"Ni–C": 1.89, "Co–C": 1.9, "Mg–Co": 2.68}, "neighbours": {"Mg": "4 Co at 2.68 Å and 8 Ni at 2.68 Å [cuboctahedron]", "Co": "2 C at 1.90 Å (180° apart), 4 Mg at 2.68 Å and 8 Ni at 2.68 Å", "Ni": "2 C at 1.89 Å (180° apart), 4 Ni at 2.68 Å, 4 Mg at 2.68 Å and 4 Co at 2.68 Å", "C": "4 Ni at 1.89 Å and 2 Co at 1.90 Å [CNi₄Co₂ octahedron]"}, "shortest_distances_of_other_pairs_Å": {"Mg–Mg": 3.79, "Co–Co": 3.79}, "lowest_mixture_of_other_formulas": [{"formula": "Mg2Ni6C", "space_group": "Fm-3m", "share_of_atoms": 0.54, "formation_energy_eV_per_atom": -0.18, "structure_is_from": "Alexandria"}, {"formula": "Co", "share_of_atoms": 0.2}, {"formula": "C", "share_of_atoms": 0.14}, {"formula": "Mg2Ni", "space_group": "P6_222", "share_of_atoms": 0.12, "formation_energy_eV_per_atom": -0.123, "structure_is_from": "the Materials Project"}], "energy_above_that_mixture_meV_per_atom": 39}, "notes_on_the_results": {"notes": ["The formation energy is relative to hcp Mg, ferromagnetic fcc Co (lower in r²SCAN than its usual form), ferromagnetic fcc Ni and graphite."]}, "run_times": {"relaxation_and_ground_state": ["The learned potential PET-OMat, first guess at the structure, which DFT may not use (5 atoms): 9 s on 4 vCPUs (Intel Xeon).", "r²SCAN single point, 13 runs: from 6 s (5 atoms, 588 k-points, light settings) to 22 s (10 atoms, 300 k-points, spin-polarised, light settings) on 4 vCPUs, summing to 2.5 min.", "r²SCAN single point, 2 runs (spin-polarised): 10 s (20 atoms, 196 k-points, light settings) and 25 s (10 atoms, 800 k-points) on 16 vCPUs (AMD EPYC).", "r²SCAN relaxation (5 atoms, 686 k-points, spin-polarised, 5 steps): 10 s on 4 vCPUs (AMD EPYC).", "r²SCAN relaxation (10 atoms, 350 k-points, spin-polarised, 5 steps): 20 s on 16 vCPUs (AMD EPYC).", "r²SCAN single point with band energies (5 atoms, 1,458 k-points, bands at 322 k-points, spin-polarised): 9 s on 16 vCPUs (AMD EPYC).", "Together these used 29 vCPU-minutes."]}}